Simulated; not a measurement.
{"series": "CH3CH(CH3)CHC(CH3)CH3* → CH3C(CH3)CHC(CH3)CH3* + H*, on the clean faces of conductors", "what_changes": "the face", "about": "These values are gathered from the members' own records, and the series may have further members that aren't given here. A pair of members is compared in the methods that have both. The methods disagree on it if two put it in opposite orders, each by more than any stated margin, and it's otherwise too close to tell if one is within that margin. Signs are counted likewise. A percentage is null where the mean size is within the margin. Agreement between methods doesn't show that they're right.", "quantities": [{"quantity": "the reaction's energy, in eV", "methods_and_checks": ["Plane-wave PAW DFT. rev-vdW-DF2 made the structures and vibrations, from starts that learned potentials proposed, and r²SCAN+rVV10, optB88-vdW and RPBE are single points on those structures. optB88-vdW is close kin to rev-vdW-DF2, so their agreement shows little, and RPBE has no dispersion, so it binds large fragments too weakly. A star marks what is adsorbed. Each fragment is alone in its cell on a clean face, where a film that grows is crowded and rough. Energies are electronic, with no zero-point energy unless they say so. Against 9 binding energies of H, O and small molecules on Ru, Rh and Ir, derived from measurements, the mean absolute error was 0.33 eV (29% of the mean size) in rev-vdW-DF2, 0.49 (43%) in r²SCAN+rVV10, 0.33 (29%) in optB88-vdW and 0.29 (25%) in RPBE. In rev-vdW-DF2, all of them were too strong. RPBE's error is mostly that of NH₃ and two alkanes, which it binds too weakly or not at all. In rev-vdW-DF2, 7 differences between them of over 0.2 eV (0.61 on average) were 25% off, and 100% had the right sign. So rev-vdW-DF2 missed our pass mark (0.2 eV and 25%, with differences under 50% off and 85% right in sign). Trends between faces are barely tested. No measured case had a halogen, a precursor or a large ligand, or was on Mo or a compound."], "members": [{"member": "Ru(0001)", "rev-vdW-DF2": -0.55, "r²SCAN+rVV10": -0.62, "optB88-vdW": -0.48, "RPBE": -0.31}, {"member": "Ru(10-11)", "rev-vdW-DF2": -0.52, "r²SCAN+rVV10": -0.68, "optB88-vdW": -0.36, "RPBE": -0.04}, {"member": "Ru(10-15)", "rev-vdW-DF2": -0.55, "r²SCAN+rVV10": -0.57, "optB88-vdW": -0.6, "RPBE": -0.48}], "agreement": {"margin": 0.05, "all methods but RPBE": {"on_each_member's_sign": {"agree": 3, "disagree": 0}, "on_each_pair's_order": {"agree": 0, "disagree": 2, "too_close_to_tell": 1}}, "all methods": {"on_each_member's_sign": {"agree": 2, "disagree": 0, "too_close_to_tell": 1}, "on_each_pair's_order": {"agree": 0, "disagree": 2, "too_close_to_tell": 1}}, "r²SCAN+rVV10 against rev-vdW-DF2": {"on_each_member's_sign": {"agree": 3, "disagree": 0}, "on_each_pair's_order": {"agree": 0, "disagree": 0, "too_close_to_tell": 3}, "mean_difference": -0.0833, "mean_absolute_difference_as_percent_of_the_mean_size": 15.4, "mean_absolute_difference_in_changes_between_members_as_percent_of_their_mean_size": null}, "optB88-vdW against rev-vdW-DF2": {"on_each_member's_sign": {"agree": 3, "disagree": 0}, "on_each_pair's_order": {"agree": 0, "disagree": 0, "too_close_to_tell": 3}, "mean_difference": 0.06, "mean_absolute_difference_as_percent_of_the_mean_size": 17.3, "mean_absolute_difference_in_changes_between_members_as_percent_of_their_mean_size": null}, "RPBE against rev-vdW-DF2": {"on_each_member's_sign": {"agree": 2, "disagree": 0, "too_close_to_tell": 1}, "on_each_pair's_order": {"agree": 0, "disagree": 0, "too_close_to_tell": 3}, "mean_difference": 0.263, "mean_absolute_difference_as_percent_of_the_mean_size": 48.8, "mean_absolute_difference_in_changes_between_members_as_percent_of_their_mean_size": null}}}, {"quantity": "the barrier, as the rise from the reactants to the highest of them, the top and the products, in eV", "methods_and_checks": ["Plane-wave PAW DFT. rev-vdW-DF2 made the structures and vibrations, from starts that learned potentials proposed, and r²SCAN+rVV10, optB88-vdW and RPBE are single points on those structures. optB88-vdW is close kin to rev-vdW-DF2, so their agreement shows little, and RPBE has no dispersion, so it binds large fragments too weakly. A star marks what is adsorbed. Each fragment is alone in its cell on a clean face, where a film that grows is crowded and rough. Energies are electronic, with no zero-point energy unless they say so. Against 15 barriers of small molecules on Ru, Rh, Ir and NiAl, derived from measurements (three are those of functionals that match molecular beams, one of them RPBE), the mean absolute error was 0.41 eV (46% of the mean size) in rev-vdW-DF2, 0.50 (55%) in r²SCAN+rVV10, 0.35 (39%) in optB88-vdW and 0.16 (18%) in RPBE. On average rev-vdW-DF2 put the 7 from the gas 0.56 eV (77%) too low, the 5 splittings on the surface 0.29 eV (31%) too low and the 3 recombinations 0.28 eV (22%) too high. In rev-vdW-DF2, 29 differences between them of over 0.2 eV (0.87 on average) were 58% off, and 86% had the right sign. So rev-vdW-DF2 missed our pass mark (0.2 eV and 25%, with differences under 50% off and 85% right in sign). RPBE met it. Trends between faces are barely tested. No measured case had a halogen, a precursor or a large ligand, or was on Mo or a silicide."], "members": [{"member": "Ru(0001)", "rev-vdW-DF2": 0.19, "r²SCAN+rVV10": 0.2, "optB88-vdW": 0.25, "RPBE": 0.34}, {"member": "Ru(10-11)", "rev-vdW-DF2": 0.19, "r²SCAN+rVV10": 0.16, "optB88-vdW": 0.26, "RPBE": 0.41}, {"member": "Ru(10-15)", "rev-vdW-DF2": 0.18, "r²SCAN+rVV10": 0.23, "optB88-vdW": 0.15, "RPBE": 0.17}], "agreement": {"margin": 0.05, "all methods but RPBE": {"on_each_member's_sign": {"agree": 3, "disagree": 0}, "on_each_pair's_order": {"agree": 0, "disagree": 1, "too_close_to_tell": 2}}, "all methods": {"on_each_member's_sign": {"agree": 3, "disagree": 0}, "on_each_pair's_order": {"agree": 0, "disagree": 1, "too_close_to_tell": 2}}, "r²SCAN+rVV10 against rev-vdW-DF2": {"on_each_member's_sign": {"agree": 3, "disagree": 0}, "on_each_pair's_order": {"agree": 0, "disagree": 0, "too_close_to_tell": 3}, "mean_difference": 0.01, "mean_absolute_difference_as_percent_of_the_mean_size": 16.1, "mean_absolute_difference_in_changes_between_members_as_percent_of_their_mean_size": null}, "optB88-vdW against rev-vdW-DF2": {"on_each_member's_sign": {"agree": 3, "disagree": 0}, "on_each_pair's_order": {"agree": 0, "disagree": 0, "too_close_to_tell": 3}, "mean_difference": 0.0333, "mean_absolute_difference_as_percent_of_the_mean_size": 28.6, "mean_absolute_difference_in_changes_between_members_as_percent_of_their_mean_size": null}, "RPBE against rev-vdW-DF2": {"on_each_member's_sign": {"agree": 3, "disagree": 0}, "on_each_pair's_order": {"agree": 0, "disagree": 0, "too_close_to_tell": 3}, "mean_difference": 0.12, "mean_absolute_difference_as_percent_of_the_mean_size": 67.9, "mean_absolute_difference_in_changes_between_members_as_percent_of_their_mean_size": null}}}]}